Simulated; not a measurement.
{"material": "amorphous Hf₉₁Zr₉ oxynitride with 46% N", "family": "amorphous high-κ oxides", "design": {"base": "Hf", "second": "Zr", "second_percent": 9, "third": null, "third_percent": 0, "fourth": null, "fourth_percent": 0, "nitrogen": 46}, "nominal_atomic_percent": {"Hf": 34.65, "N": 28.48, "O": 33.44, "Zr": 3.43}, "method": "One cell of this glass, which learned potentials quenched from the melt and DFT then relaxed. One cell's values scatter about the glass's. Springs kept the hot anions from pairing. So fast a quench leaves more disorder than a real glass has, and the composition may really crystallise or unmix. VASP then calculated the cells in r²SCAN+rVV10 at one k-point, without spin. A cell counts as relaxed if no force is over 0.15 eV/Å. A learned potential proposes how the ions follow a strain or a field, and directions in which it slides are pinned. That can leave one cell's modulus a fifth too high. The moduli are Voigt's averages, an upper bound. Neighbours are counted within 1.32 times the cation's usual distance to its three nearest anions, and their means are over the cations. The mean bond length averages each kind of bond's median. The formation energy is from the elements' crystals and molecules, whose runs had their own cutoff and k-meshes, with no correction. The electrons' responses are plain r²SCAN's. The spectrum is of independent electrons on a finer mesh, with the empty bands raised by HSE06's shift. Tauc's line is fitted where α is 30,000 to 200,000 per cm, and no gap is given where it ends well below the cells' lowest transitions. The index is at 633 nm, from ε∞ in a finite field, with that spectrum's dispersion.", "check_against_measurements": {"summary": "Against measurements on dense films and bulk glasses of oxides and oxynitrides, this method's mean error, and its root-mean-square error in a change, were: density 1% low and 5% (45 cases); Young's modulus 18% low and 21% (29 cases); index 1% high and 3% (34 cases); dielectric constant κ 3% low and 37% (76 cases); Tauc gap 13% low and 23% (31 cases, and 1 with no value). Over amorphous materials of all sorts, they were 1% high and 2% for 50 bond lengths, and 1% high and 13% for 53 coordination numbers. No formation energy or thermal conductivity was compared.", "properties": {"density": {"bar": "met", "least_change_taken_as_resolved": "12%"}, "Young's modulus": {"bar": "missed, with an error in a change of 21% (23% among films), against a bar of 11% and 64% for predicting no change", "least_change_taken_as_resolved": "26%"}, "refractive index": {"bar": "missed, with an error in a change of 4.1% among films, against a bar of 3.5% and 19% for predicting no change", "least_change_taken_as_resolved": "7%"}, "dielectric constant κ": {"bar": "missed, with an error in a change of 37% (45% among films), against a bar of 15% and 90% for predicting no change", "least_change_taken_as_resolved": "57%"}, "Tauc gap": {"bar": "missed, with an error in a change of 23%, against a bar of 9% and 39% for predicting no change", "least_change_taken_as_resolved": "26%"}, "mean bond length": {"bar": "missed, with an error in a change of 2.7% among films, against a bar of 2% and 22% for predicting no change", "least_change_taken_as_resolved": "4%"}, "mean coordination number": {"bar": "missed, with an error in a change of 13% (15% among films), against a bar of 10% and 69% for predicting no change", "least_change_taken_as_resolved": "17%"}}}, "atoms_in_the_cell": {"Hf": 33, "N": 28, "O": 32, "Zr": 4}, "density_g_per_cm3": 9.499, "youngs_modulus_gpa": 181.89, "mean_coordination": 5.946, "mean_bond_length_angstrom": 2.134, "formation_energy_ev_per_atom": -2.762, "bulk_modulus_gpa": 149.637, "shear_modulus_gpa": 70.097, "failures": [], "structure_from_the_learned_potential": {"cubic_cell_side_angstrom": 10.734, "positions_angstrom": {"Hf": [[0.435, 6.532, 2.732], [3.038, 5.828, 5.325], [4.817, 2.005, 8.561], [8.277, 10.336, 5.859], [10.667, 10.647, 7.748], [0.75, 3.369, 5.206], [9.583, 2.71, 9.37], [7.297, 10.671, 9.034], [4.744, 2.513, 0.77], [6.988, 4.493, 10.392], [2.619, 7.787, 10.45], [2.018, 4.049, 0.125], [1.909, 2.513, 8.021], [9.842, 9.111, 0.348], [9.952, 3.605, 1.886], [7.322, 2.416, 6.91], [0.953, 5.516, 7.678], [2.618, 2.392, 2.95], [4.448, 5.375, 8.229], [10.381, 0.538, 2.923], [5.906, 7.39, 10.286], [7.477, 1.009, 1.238], [3.374, 8.413, 7.213], [8.901, 5.462, 5.026], [6.142, 7.745, 5.776], [4.157, 3.002, 5.689], [1.856, 0.839, 0.171], [5.379, 10.713, 4.37], [9.826, 6.201, 10.576], [7.233, 2.707, 3.745], [8.711, 7.728, 7.934], [0.629, 8.426, 5.436], [6.085, 5.522, 2.915]], "N": [[2.618, 3.933, 4.468], [4.659, 6.45, 6.468], [0.863, 2.563, 1.224], [9.064, 4.224, 0.1], [9.817, 8.953, 6.758], [8.887, 1.936, 2.529], [2.855, 9.844, 10.321], [9.614, 7.451, 1.617], [10.527, 4.887, 6.193], [3.834, 1.372, 4.386], [3.441, 1.556, 7.071], [2.657, 4.303, 7.071], [5.767, 1.013, 10.489], [1.707, 9.747, 6.96], [6.325, 5.937, 0.966], [8.855, 0.935, 7.431], [4.182, 7.553, 8.963], [3.434, 1.062, 1.521], [5.467, 3.498, 7.225], [1.872, 7.069, 6.679], [0.725, 1.711, 6.563], [0.997, 1.63, 3.927], [6.187, 0.847, 7.75], [2.965, 2.389, 9.879], [9.923, 7.197, 4.302], [9.628, 9.979, 4.265], [6.983, 1.188, 5.159], [4.51, 9.17, 5.634]], "O": [[0.571, 5.3, 1.055], [5.122, 3.761, 9.866], [6.314, 5.858, 8.951], [0.587, 3.868, 9.106], [10.639, 4.584, 3.535], [10.011, 6.259, 8.568], [9.258, 9.612, 9.217], [8.026, 4.644, 3.152], [0.491, 1.179, 9.283], [8.183, 3.542, 5.415], [1.954, 7.589, 1.737], [2.564, 5.648, 9.662], [1.891, 9.521, 4.149], [3.399, 3.908, 1.596], [8.402, 9.947, 1.667], [0.374, 10.401, 1.204], [6.12, 1.104, 2.688], [6.376, 9.327, 10.375], [7.089, 6.876, 4.02], [7.115, 8.966, 7.321], [7.891, 6.574, 6.46], [0.518, 7.853, 10.226], [7.986, 3.497, 8.574], [4.707, 9.634, 2.742], [4.334, 7.945, 0.916], [8.534, 1.224, 10.265], [8.206, 7.364, 10.0], [7.025, 9.268, 4.539], [4.369, 6.546, 3.669], [5.528, 3.825, 3.998], [1.836, 6.971, 4.15], [6.638, 3.156, 1.298]], "Zr": [[8.568, 8.387, 3.294], [3.311, 8.215, 3.109], [4.579, 10.126, 0.675], [2.236, 0.476, 5.538]]}}, "structure_relaxed_by_dft": {"cubic_cell_side_angstrom": 10.776, "positions_angstrom": {"Hf": [[0.427, 6.562, 2.817], [3.095, 5.845, 5.332], [4.895, 2.029, 8.561], [8.373, 10.368, 5.848], [10.719, 10.626, 7.775], [0.696, 3.333, 5.17], [9.771, 2.668, 9.718], [7.316, 10.644, 9.082], [4.646, 2.612, 0.654], [7.08, 4.553, 10.423], [2.483, 7.864, 10.522], [1.788, 4.028, 0.11], [1.952, 2.501, 8.033], [9.672, 9.18, 0.315], [9.784, 3.767, 1.948], [7.538, 2.422, 7.015], [1.052, 5.581, 7.77], [2.753, 2.359, 3.038], [4.745, 5.279, 8.059], [10.348, 0.57, 2.859], [5.729, 7.361, 10.35], [7.429, 1.093, 1.238], [3.411, 8.409, 7.288], [9.029, 5.471, 5.123], [6.268, 7.786, 5.807], [4.287, 2.981, 5.684], [1.8, 0.792, 0.148], [5.442, 10.706, 4.406], [10.161, 6.314, 10.582], [7.263, 2.67, 3.836], [8.776, 7.784, 8.017], [0.694, 8.422, 5.47], [6.121, 5.538, 2.937]], "N": [[2.64, 3.886, 4.623], [4.777, 6.466, 6.4], [0.428, 2.607, 0.791], [9.11, 4.434, 0.12], [9.887, 8.956, 6.748], [8.855, 1.981, 2.554], [2.885, 9.921, 10.288], [9.752, 7.539, 1.661], [10.684, 4.888, 6.246], [3.894, 1.341, 4.421], [3.532, 1.564, 7.091], [2.851, 4.402, 7.292], [5.753, 1.005, 10.562], [1.77, 9.746, 6.986], [6.287, 5.967, 0.985], [8.987, 0.907, 7.364], [3.993, 7.25, 9.072], [3.396, 1.086, 1.483], [5.63, 3.508, 7.194], [1.943, 7.103, 6.663], [0.823, 1.659, 6.503], [1.006, 1.691, 3.757], [6.303, 0.898, 7.824], [2.969, 2.441, 9.924], [9.968, 7.227, 4.373], [9.696, 10.034, 4.241], [6.992, 1.186, 5.258], [4.568, 9.202, 5.73]], "O": [[0.505, 5.234, 1.298], [5.175, 3.825, 9.803], [6.489, 5.982, 9.01], [0.583, 3.799, 9.004], [10.59, 4.602, 3.648], [10.095, 6.334, 8.539], [9.256, 9.673, 9.15], [8.043, 4.63, 3.155], [0.569, 1.141, 9.246], [8.321, 3.519, 5.448], [1.897, 7.611, 1.738], [1.613, 5.914, 9.937], [1.942, 9.529, 4.174], [3.236, 3.876, 1.572], [8.327, 10.012, 1.701], [0.281, 10.495, 1.153], [6.173, 1.109, 2.776], [6.261, 9.274, 10.253], [7.118, 6.91, 4.024], [7.176, 9.016, 7.348], [7.965, 6.604, 6.501], [0.469, 8.21, 10.231], [8.085, 3.358, 8.801], [4.708, 9.668, 2.77], [4.239, 8.026, 0.928], [8.599, 1.089, 10.338], [8.497, 7.517, 10.13], [7.084, 9.304, 4.57], [4.361, 6.524, 3.627], [5.534, 3.802, 3.995], [1.883, 6.982, 4.168], [6.617, 3.164, 1.195]], "Zr": [[8.632, 8.399, 3.302], [3.316, 8.218, 3.073], [4.565, 10.197, 0.682], [2.297, 0.431, 5.59]]}}, "run_times": ["melt and quench on the learned potential PET-MAD-S 1.6 (with VASP's single points, to correct its pressure), 6 runs (97 to 100 atoms): 7,684 to 10,758 s each on 4 vCPUs (AMD EPYC).", "r²SCAN+rVV10 relaxation in VASP, 6 runs (97 to 100 atoms): 355 to 1,325 s each on 16 vCPUs (Intel Xeon).", "r²SCAN response to a field in VASP, 4 runs (97 to 100 atoms): 1,121 to 2,655 s each on 16 vCPUs (AMD EPYC, Intel Xeon).", "r²SCAN+rVV10 force constants in VASP, 4 runs (97 to 100 atoms): 522 to 2,127 s each on 16 vCPUs (AMD EPYC, Intel Xeon).", "r²SCAN+rVV10 elastic constants in VASP, with no result, 2 runs: 998 to 1,283 s each on 16 vCPUs (AMD EPYC, Intel Xeon).", "HSE06 levels in VASP, 4 runs (97 to 100 atoms): 167 to 297 s each on 16 vCPUs (AMD EPYC, Intel Xeon).", "r²SCAN optical spectrum in VASP, 4 runs (97 to 100 atoms): 551 to 947 s each on 16 vCPUs (AMD EPYC, Intel Xeon).", "r²SCAN+rVV10 elastic constants in VASP, 4 runs (97 to 100 atoms): 826 to 1,862 s each on 16 vCPUs (AMD EPYC, Intel Xeon)."]}